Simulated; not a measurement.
{"formula": "Y3In2Al2", "space_group": "C2/m", "property": "plasma frequency and Fermi velocity", "method": {"name": "r²SCAN", "program": "The DFT code and BoltzTraP2 26.3.1", "known_error": "In our tests on 28 metals, its plasma frequencies missed the measured ones by 13% in the median and were mostly too high, most of all in the magnets Fe and FeSn, at 1.7 and 2.6 times the measured."}, "notes": ["BoltzTraP2 interpolated the bands from 2333 irreducible k-points. The sums over the Fermi surface are at 300 K, without spin–orbit coupling. The plasma frequency is Drude's, unscreened. All electrons are taken to have one mean free path λ, which isn't calculated. Correlations that make electrons heavier are left out."], "caution": "The crystal's structure or ground state is in some doubt; see the notes after the results.", "values": {"plasma_frequency_eV": 2.96, "rms_fermi_velocity_1e5_m_per_s": 3.49, "resistivity_times_mean_free_path_1e-16_ohm_m2": 21.2, "lowest_plasma_frequency_eV": 2.64, "highest_plasma_frequency_eV": 3.47, "resistivity_times_mean_free_path_along_best_axis_1e-16_ohm_m2": 15.7, "resistivity_times_mean_free_path_along_worst_axis_1e-16_ohm_m2": 26.2}, "structure": {"cell": {"a": 10.956, "b": 4.611, "c": 7.199, "beta": 105.34}, "sites": [["Y", "2a", 0, 0, 0], ["Y", "4i", 0.1636, 0, 0.6198], ["In", "4i", 0.4556, 0, 0.6868], ["Al", "4i", 0.3074, 0, 0.0561]], "relaxed_in": "r²SCAN", "starting_structure": "a calculated one from the Alexandria database"}, "ground_state": {"method": "r²SCAN", "program": "dft", "energy_above_hull_meV_per_atom": 76, "magnetic_order": "none", "kind_of_order_is_decided_in_this_method": false}, "notes_on_the_results": {"notes": ["The plasma frequency is 3.47 eV at 17° from the normal to the bc plane, 2.69 along b and 2.64 at 17° from c, with a root mean square of 2.96. On their own k-mesh, these sums have 0.69 states per eV and atom at the Fermi level.", "The resistivity times λ is 15.7 × 10⁻¹⁶ Ω m² at 16° from the normal to the bc plane, 25.1 at 16° from c and 26.2 along b, with a harmonic mean of 21.2.", "The remaining notes are on the crystal's structure and ground state.", "The magnetic order is undecided, since the lowest states are too close to rank with confidence."]}, "run_times": {"this_property": ["r²SCAN single point with band energies, 7 runs (7 atoms, 288 k-points): from 7 s (bands at 134 k-points) to 45 s (bands at 897 k-points) on 16 vCPUs, summing to 2.2 min.", "BoltzTraP2, band interpolation and Boltzmann transport, 4 runs (7 atoms, 5 bands): from 4 s (134 irreducible k-points) to 36 s (2,333 irreducible k-points) on 4 vCPUs, summing to 52 s.", "Together these used 38 vCPU-minutes."]}}